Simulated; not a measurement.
{"material": "amorphous In₃₈Sn₃₆Zn₂₆ oxide", "family": "amorphous oxide semiconductors", "design": {"base": "Zn", "second": "In", "second_percent": 38, "third": "Sn", "third_percent": 36, "fourth": null, "fourth_percent": 0}, "nominal_atomic_percent": {"In": 14.9, "O": 60.78, "Sn": 14.12, "Zn": 10.2}, "method": "One cell of this glass, which learned potentials quenched from the melt and DFT then relaxed. One cell's values scatter about the glass's. Springs kept the hot anions from pairing. So fast a quench leaves more disorder than a real glass has, and the composition may really crystallise or unmix. VASP then calculated the cells in r²SCAN+rVV10 at one k-point, without spin. A cell counts as relaxed if no force is over 0.15 eV/Å. A learned potential proposes how the ions follow a strain or a field, and directions in which it slides are pinned. That can leave one cell's modulus a fifth too high. The moduli are Voigt's averages, an upper bound. Neighbours are counted within 1.32 times the cation's usual distance to its three nearest anions, and their means are over the cations. The mean bond length averages each kind of bond's median. The formation energy is from the elements' crystals and molecules, whose runs had their own cutoff and k-meshes, with no correction. The electrons' responses are plain r²SCAN's. ε∞ is from our DFT code, by perturbation theory on a 3×3×3 mesh, with the cells as VASP had relaxed them. The ions' part of κ is VASP's, with Born charges from a finite field at one k-point. The spectrum is VASP's, of independent electrons on a 3×3×3 mesh, with the empty bands raised by HSE06's shift. Tauc's line is fitted where α is 30,000 to 200,000 per cm, and no gap is given where it ends well below the cells' lowest transitions. The index is at 633 nm, from our DFT code's ε∞, with that spectrum's dispersion.", "check_against_measurements": {"summary": "Against measurements on dense films and bulk glasses of oxides and oxynitrides, this method's mean error, and its root-mean-square error in a change, were: density 1% low and 5% (45 cases); Young's modulus 18% low and 21% (29 cases); index 1% high and 3% (34 cases); dielectric constant κ 3% low and 37% (76 cases); Tauc gap 13% low and 23% (31 cases, and 1 with no value). Over amorphous materials of all sorts, they were 1% high and 2% for 50 bond lengths, and 1% high and 13% for 53 coordination numbers. No formation energy or thermal conductivity was compared. Those cases had ε∞ from VASP's finite field at one k-point, so the index and κ with our DFT code's ε∞ haven't been compared with measurements.", "properties": {"density": {"bar": "met", "least_change_taken_as_resolved": "12%"}, "Young's modulus": {"bar": "missed, with an error in a change of 21% (23% among films), against a bar of 11% and 64% for predicting no change", "least_change_taken_as_resolved": "26%"}, "refractive index": {"bar": "missed, with an error in a change of 4.1% among films, against a bar of 3.5% and 19% for predicting no change", "least_change_taken_as_resolved": "7%"}, "dielectric constant κ": {"bar": "missed, with an error in a change of 37% (45% among films), against a bar of 15% and 90% for predicting no change", "least_change_taken_as_resolved": "57%"}, "mean bond length": {"bar": "missed, with an error in a change of 2.7% among films, against a bar of 2% and 22% for predicting no change", "least_change_taken_as_resolved": "4%"}, "mean coordination number": {"bar": "missed, with an error in a change of 13% (15% among films), against a bar of 10% and 69% for predicting no change", "least_change_taken_as_resolved": "17%"}}}, "atoms_in_the_cell": {"In": 14, "O": 59, "Sn": 14, "Zn": 10}, "density_g_per_cm3": 6.501, "youngs_modulus_gpa": 118.378, "mean_coordination": 5.474, "mean_bond_length_angstrom": 2.094, "formation_energy_ev_per_atom": -1.719, "static_dielectric_constant": 14.625, "refractive_index": 2.16, "bulk_modulus_gpa": 113.671, "shear_modulus_gpa": 44.623, "electronic_dielectric_constant": 4.369, "hse06_gap_between_levels_at_gamma_ev": 2.114, "failures": [], "structure_from_the_learned_potential": {"cubic_cell_side_angstrom": 10.776, "positions_angstrom": {"In": [[5.853, 0.39, 3.316], [4.902, 2.319, 0.889], [6.399, 8.077, 4.159], [7.366, 2.9, 5.793], [2.205, 0.277, 1.584], [4.265, 4.233, 8.526], [6.949, 6.317, 6.816], [3.511, 8.068, 2.502], [7.272, 3.296, 9.044], [9.425, 5.336, 4.27], [10.634, 3.189, 0.237], [10.298, 9.234, 10.561], [4.451, 1.899, 6.275], [5.586, 7.512, 10.759]], "O": [[2.698, 3.925, 9.889], [0.263, 2.665, 8.764], [10.218, 4.963, 9.909], [2.93, 2.756, 7.566], [8.632, 8.164, 9.574], [8.001, 5.337, 8.459], [8.7, 2.696, 7.515], [1.113, 4.488, 1.591], [8.018, 8.159, 6.795], [1.404, 1.766, 0.287], [0.737, 8.082, 9.089], [3.798, 6.535, 9.709], [1.379, 1.439, 3.195], [2.308, 9.854, 5.729], [0.11, 8.378, 5.912], [5.916, 8.535, 8.88], [1.151, 0.227, 8.061], [3.509, 3.654, 1.976], [7.346, 9.947, 4.286], [6.81, 1.195, 1.575], [5.369, 7.809, 6.07], [9.75, 7.233, 0.958], [1.865, 9.301, 2.648], [6.945, 5.889, 0.13], [4.127, 0.872, 2.095], [1.496, 9.828, 0.047], [8.413, 2.711, 10.696], [2.022, 6.926, 1.008], [4.761, 9.371, 3.694], [3.271, 9.082, 8.54], [2.867, 2.361, 4.979], [6.677, 7.723, 1.972], [8.358, 2.336, 4.049], [6.74, 0.218, 9.274], [6.144, 3.663, 2.089], [9.817, 2.125, 1.918], [4.779, 10.73, 6.919], [8.984, 9.97, 1.185], [5.91, 3.009, 7.381], [5.826, 1.887, 4.765], [3.88, 1.036, 9.829], [4.923, 5.557, 7.097], [2.341, 7.221, 7.017], [8.435, 4.895, 2.433], [3.025, 7.334, 4.409], [8.59, 7.608, 4.044], [0.307, 5.033, 6.481], [10.225, 10.43, 4.186], [0.287, 6.533, 3.801], [8.8, 10.609, 6.8], [8.015, 4.904, 5.693], [4.52, 6.218, 1.569], [5.953, 5.998, 4.096], [5.478, 3.532, 10.077], [0.142, 3.649, 4.077], [4.103, 8.891, 0.522], [2.6, 4.814, 4.874], [9.347, 0.008, 9.303], [0.192, 1.731, 5.924]], "Sn": [[2.967, 5.134, 0.671], [2.108, 1.848, 9.212], [4.852, 10.353, 8.877], [7.962, 2.864, 2.036], [10.235, 1.68, 3.88], [6.454, 5.628, 2.176], [1.442, 6.424, 5.429], [10.076, 1.166, 7.724], [1.438, 9.033, 7.42], [8.772, 6.276, 10.19], [2.48, 8.178, 10.233], [2.052, 3.454, 3.333], [7.847, 9.51, 8.335], [8.988, 9.231, 5.272]], "Zn": [[1.006, 9.149, 4.253], [1.459, 3.434, 6.213], [8.551, 8.4, 2.151], [8.075, 0.549, 0.139], [4.301, 5.914, 5.084], [1.835, 0.793, 5.169], [9.966, 4.461, 7.959], [4.208, 7.322, 7.734], [0.35, 6.294, 1.872], [4.161, 9.283, 5.593]]}}, "structure_relaxed_by_dft": {"cubic_cell_side_angstrom": 10.753, "positions_angstrom": {"In": [[5.841, 0.387, 3.309], [4.898, 2.31, 0.885], [6.392, 8.059, 4.141], [7.352, 2.883, 5.787], [2.204, 0.268, 1.574], [4.233, 4.245, 8.5], [6.948, 6.3, 6.794], [3.506, 8.044, 2.492], [7.244, 3.3, 9.028], [9.416, 5.321, 4.267], [10.613, 3.191, 0.238], [10.276, 9.218, 10.54], [4.437, 1.891, 6.27], [5.58, 7.485, 10.73]], "O": [[2.658, 3.931, 9.854], [0.254, 2.664, 8.738], [10.211, 4.962, 9.893], [2.913, 2.754, 7.548], [8.593, 8.157, 9.566], [7.983, 5.335, 8.44], [8.676, 2.69, 7.504], [1.113, 4.482, 1.6], [8.025, 8.133, 6.795], [1.397, 1.763, 0.291], [0.718, 8.057, 9.066], [3.792, 6.507, 9.68], [1.378, 1.43, 3.18], [2.292, 9.826, 5.715], [0.088, 8.36, 5.923], [5.901, 8.511, 8.852], [1.138, 0.224, 8.053], [3.507, 3.638, 1.966], [7.329, 9.94, 4.29], [6.796, 1.189, 1.568], [5.396, 7.806, 6.056], [9.735, 7.227, 0.952], [1.863, 9.274, 2.639], [6.935, 5.861, 0.132], [4.119, 0.865, 2.094], [1.498, 9.81, 0.033], [8.39, 2.723, 10.673], [2.021, 6.909, 1.006], [4.752, 9.344, 3.672], [3.253, 9.065, 8.518], [2.867, 2.363, 4.968], [6.671, 7.711, 1.964], [8.334, 2.324, 4.039], [6.717, 0.231, 9.248], [6.129, 3.654, 2.091], [9.802, 2.11, 1.908], [4.765, 10.698, 6.909], [8.985, 9.965, 1.203], [5.888, 3.015, 7.368], [5.809, 1.884, 4.758], [3.866, 1.041, 9.81], [4.912, 5.552, 7.072], [2.334, 7.2, 7.017], [8.433, 4.888, 2.422], [3.032, 7.334, 4.415], [8.573, 7.587, 4.045], [0.296, 5.029, 6.461], [10.201, 10.394, 4.167], [0.294, 6.539, 3.802], [8.754, 10.603, 6.781], [8.002, 4.883, 5.676], [4.513, 6.2, 1.573], [5.951, 5.973, 4.089], [5.442, 3.54, 10.057], [0.139, 3.636, 4.07], [4.104, 8.879, 0.499], [2.602, 4.81, 4.842], [9.329, 0.003, 9.279], [0.191, 1.706, 5.905]], "Sn": [[2.962, 5.116, 0.669], [2.093, 1.844, 9.192], [4.83, 10.326, 8.868], [7.949, 2.857, 2.033], [10.21, 1.666, 3.869], [6.451, 5.613, 2.174], [1.451, 6.404, 5.426], [10.047, 1.164, 7.705], [1.427, 9.017, 7.405], [8.758, 6.267, 10.168], [2.468, 8.15, 10.203], [2.052, 3.44, 3.325], [7.818, 9.494, 8.314], [8.965, 9.216, 5.27]], "Zn": [[0.986, 9.09, 4.234], [1.433, 3.406, 6.201], [8.553, 8.388, 2.157], [8.064, 0.551, 0.14], [4.303, 5.886, 5.074], [1.853, 0.776, 5.119], [9.943, 4.452, 7.942], [4.218, 7.328, 7.706], [0.349, 6.291, 1.876], [4.135, 9.239, 5.562]]}}, "run_times": ["r²SCAN response to a field in our DFT code, 4 runs (97 to 102 atoms): 27 to 31 s each on one H100."]}